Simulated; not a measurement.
{"formula": "Sr6Ta2O11", "space_group": "P1", "property": "refractive index and optical absorption", "method": {"name": "r²SCAN by independent particles, moved to HSE06's gap, without excitons, local fields, phonons or spin–orbit coupling", "program": "dft", "known_error": "In our tests on 54 crystals with direct gaps over 1.2 eV, it missed the refractive index measured below the gap by 3% on average, while Abbe numbers were about a quarter too high, and absorption near the edge was often only half the measured."}, "notes": ["The onsets share the error of HSE06's gap. In our tests on 35 oxides of early transition metals to which it gave over 4 eV, HSE06's gap was always wider than the measured one, mostly an edge of absorption, by 1.0 eV on average.", "The remaining notes are on the crystal's structure and ground state.", "In a wide-gap oxide of Ti, V, Nb, Ta, Mo or W, the gap in r²SCAN is typically 0 to 15% below the measured edge of absorption, by our tests."], "structure": {"cell": {"a": 5.954, "b": 5.966, "c": 19.298, "alpha": 81.73, "beta": 82.44, "gamma": 60.07}, "sites": [["Sr", "1a", 0, 0, 0], ["Sr", "1a", 0.0256, 0.0806, 0.8167], ["Sr", "1a", 0.1771, 0.2619, 0.4031], ["Sr", "1a", 0.227, 0.3584, 0.2198], ["Sr", "1a", 0.3083, 0.3153, 0.031], ["Sr", "1a", 0.3883, 0.4431, 0.6894], ["Sr", "1a", 0.4731, 0.588, 0.5004], ["Sr", "1a", 0.5251, 0.634, 0.318], ["Sr", "1a", 0.6629, 0.7177, 0.9021], ["Sr", "1a", 0.6915, 0.7953, 0.7196], ["Sr", "1a", 0.8275, 0.8898, 0.53], ["Sr", "1a", 0.8763, 0.0434, 0.1891], ["Ta", "1a", 0.0281, 0.2448, 0.6099], ["Ta", "1a", 0.3413, 0.3997, 0.8602], ["Ta", "1a", 0.6735, 0.6795, 0.1099], ["Ta", "1a", 0.8482, 0.9567, 0.3596], ["O", "1a", 0.004, 0.6796, 0.1099], ["O", "1a", 0.0535, 0.5185, 0.796], ["O", "1a", 0.0815, 0.0699, 0.2971], ["O", "1a", 0.0965, 0.6712, 0.9241], ["O", "1a", 0.1481, 0.7036, 0.4169], ["O", "1a", 0.1602, 0.061, 0.5296], ["O", "1a", 0.1858, 0.4721, 0.5815], ["O", "1a", 0.2167, 0.1076, 0.6906], ["O", "1a", 0.2324, 0.1551, 0.9129], ["O", "1a", 0.4445, 0.6447, 0.8031], ["O", "1a", 0.4839, 0.8052, 0.0295], ["O", "1a", 0.5164, 0.0378, 0.1381], ["O", "1a", 0.5402, 0.5542, 0.1903], ["O", "1a", 0.5434, 0.2004, 0.3057], ["O", "1a", 0.5893, 0.1205, 0.7991], ["O", "1a", 0.6265, 0.2902, 0.925], ["O", "1a", 0.6256, 0.8415, 0.4226], ["O", "1a", 0.6985, 0.5753, 0.6103], ["O", "1a", 0.7523, 0.239, 0.4221], ["O", "1a", 0.8009, 0.0872, 0.6374], ["O", "1a", 0.8986, 0.3212, 0.0817], ["O", "1a", 0.9287, 0.6892, 0.2947]], "relaxed_in": "r²SCAN", "starting_structure": "a guess, made by putting other elements into another crystal's structure, and relaxing or resizing it with learned potentials"}, "values": {"refractive_index_at_long_wavelengths": 1.89, "electronic_permittivity": 3.57, "refractive_index_at_589_nm": 1.92, "refractive_index_at_589_nm_by_polarisation": {"at 49° from a": 1.91, "at 19° from b": 1.92, "nearly perpendicular to the ab plane": 1.93}, "birefringence_at_long_wavelengths": 0.018, "birefringence_at_589_nm": 0.018, "abbe_number": 39, "onset_of_direct_absorption_at_1_per_μm_eV": 5.64, "onset_above_band_gap_eV": 0.41, "onset_of_direct_absorption_at_10_per_μm_eV": 6.03, "direct_absorption_at_589_nm_per_μm": 0, "efficiency_of_an_ideal_solar_cell_0.5_μm_thick_by_direct_absorption_percent": 0.0}, "ground_state": {"method": "r²SCAN", "program": "dft", "energy_above_hull_meV_per_atom": 0, "magnetic_order": "none"}, "notes_on_the_results": {"notes": ["Every transition is moved up by 0.96 eV, which makes the least direct gap 5.30 eV, as in HSE06. The band gap in HSE06 is 5.23 eV, and without phonons nothing is absorbed between the two.", "The transition across r²SCAN's least direct gap, at Γ, is weak: its Kane energy 2|p|²/m is 0.02 eV, as a mean over polarisations. That is summed over the 2 transitions within about 0.03 eV of the lowest. The first transition at that point whose mean Kane energy is 1 eV or more lies 0.37 eV higher.", "Direct absorption that is under 1 per μm, but can still matter in a thick piece, begins at the least direct gap of 5.30 eV.", "Some polarisation reaches 1 per μm at 5.59 eV, and at 5.77 eV all of them do, a spread of 0.18 eV. The first polarisation lies at 44° from c and the last at 58° from b, 85° apart.", "Up to 12 eV, the mean ε₂, smoothed, has peaks of 4.9 at 7.1 eV and 4.4 at 9.6 eV."]}, "run_times": {"this_property": ["HSE06 single point with band energies (38 atoms, 16 k-points, bands at 3 k-points): 2.5 min on 32 vCPUs (Intel Xeon).", "r²SCAN single point with independent-particle optics, 2 runs (38 atoms, 40 k-points): 68 s (1 k-point for the optics, 148 empty bands) and 26 min (201 empty bands) on 16 vCPUs (AMD EPYC).", "Together these used 8.5 vCPU-hours."]}}